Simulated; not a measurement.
{"formula": "InBF4", "space_group": "Pnma", "property": "surface energy and band edges", "of": {"face": "(1 0 0)", "termination": "F (out of BF), with B (out of BF) at 1.23 Å and 2 F at 1.35 Å beneath it as cut"}, "method": {"name": "r²SCAN on a slab, with HSE06 for the band edges that are marked so", "program": "dft", "known_error": "In our tests on ten faces, ionisation energies were on average 0.4 eV off in HSE06 and 0.8 in r²SCAN, and up to 1.1 and 1.7 too low (MgO), and seven faces' affinities 0.3 and 0.4 eV off on average, and up to 0.9 and 1.2; the surface energy is untested."}, "notes": ["The band edges are the crystal's own, and leave out the face's states in the gap.", "The cut isn't flat, but goes round some atoms.", "The cut breaks 14.7 In–F (2.93 to 2.97 Å) bonds per nm², for the two new faces together.", "The slab is bare and stoichiometric. A learned potential (PET-OMat) chose its cut and starting positions, from which r²SCAN relaxed it, with its middle held. A reconstruction may have been missed.", "The remaining notes are on the crystal's structure and ground state.", "The gap of a halide in r²SCAN is typically 25 to 35% too narrow, by our tests."], "caution": "Some of these results are doubtful; see the notes after them.", "values": {"surface_energy_J_per_m2": 0.15, "ionisation_energy_eV": 7.76, "electron_affinity_eV": 3.1, "ionisation_energy_hse06_eV": 8.12, "electron_affinity_hse06_eV": 2.77, "gap_at_face_eV": 4.31, "filled_surface_states_above_valence_top_eV": 0.35, "tensile_surface_stress_averaged_over_directions_N_per_m": -0.2, "outer_atoms_move_out_from_slab_middle_A": {"F": -0.49}}, "structure": {"cell": {"a": 9.054, "b": 5.606, "c": 7.282}, "sites": [["In", "4c", 0.184, 0.25, 0.1697], ["B", "4c", 0.0694, 0.25, 0.6844], ["F", "4c", 0.1858, 0.25, 0.557], ["F", "4c", 0.4333, 0.25, 0.9038], ["F", "8d", 0.0821, 0.0458, 0.7967]], "relaxed_in": "r²SCAN", "starting_structure": "a measured one from the Crystallography Open Database", "slab": {"atoms": 72, "thickness_A": 27.2, "surface_cell": {"a": 5.61, "b": 7.28, "gamma": 90.0}}}, "ground_state": {"method": "r²SCAN", "program": "dft", "energy_above_hull_meV_per_atom": 0, "magnetic_order": "none"}, "notes_on_the_results": {"notes": ["The face is weakly bound and r²SCAN lacks long-range dispersion forces, so its surface energy may be too low.", "Another cut of this face, which the learned potential puts about as low or lower, wasn't calculated to the end or failed a check."]}, "run_times": {"this_property": ["The learned potential PET-OMat, first guess at the structure, which DFT may not use (24 atoms): 8 s on 4 vCPUs (Intel Xeon).", "The learned potential PET-OMat, screening and relaxations of candidate slabs, 5 runs: from 2.1 min (at most 128 atoms, 1 face) to 10 min (at most 128 atoms, 12 faces) on 16 vCPUs (AMD EPYC), summing to 24 min.", "r²SCAN relaxation in a fixed cell, 6 runs (cell with vacuum): from 26 s (48 atoms, 6 k-points, 8 steps) to 46 s (48 atoms, 6 k-points, 10 steps) on 16 vCPUs (AMD EPYC), summing to 3.3 min.", "r²SCAN single point, 6 runs (cell with vacuum): from 13 s (48 atoms, 12 k-points) to 20 s (48 atoms, 8 k-points) on 16 vCPUs (AMD EPYC), summing to 95 s.", "r²SCAN single point, 5 runs: from 11 s (24 atoms, 36 k-points) to 25 s (48 atoms, 6 k-points, cell with vacuum) on 4 vCPUs (AMD EPYC), summing to 89 s.", "r²SCAN single point with band energies, 2 runs (72 atoms, 12 k-points, cell with vacuum): 35 s (bands at 22 k-points) and 41 s (bands at 18 k-points) on 16 vCPUs (AMD EPYC).", "r²SCAN single point with band energies, 2 runs (24 atoms, bands at 1 k-point): 8 s (18 k-points) and 15 s (24 k-points) on 4 vCPUs (AMD EPYC).", "HSE06 single point with band energies (24 atoms, 18 k-points, bands at 4 k-points): 16 s on 16 vCPUs (AMD EPYC).", "HSE06 single point, 2 runs (48 atoms, 6 k-points, cell with vacuum): 54 to 56 s each on 16 vCPUs (AMD EPYC).", "Together these used 8.6 vCPU-hours.", "These runs were for 4 cuts of its faces together."]}}